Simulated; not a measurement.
{"formula": "SrMnGa3", "space_group": "I-4m2", "property": "orbital make-up of the electronic states", "method": {"name": "r²SCAN, with Löwdin's projections of the states", "program": "our DFT code", "known_error": "In our tests on 61 crystals, our DFT code and VASP agreed within 0.05 eV on a centre and 1 point on a share nine times in ten, but another choice of orbitals often changes a share by 10 to 60% of itself, and typically moves a centre by 0.1 eV, or by 0.3 for an early metal's d and 0.7 for a metal's p."}, "notes": ["Our DFT code projects the states on free atoms' orbitals, made orthogonal by Löwdin's method, and our own script averages over energy, so counts and shares are approximate.", "A shell's centre is the mean energy of the middle 80% of its filled states, over all its element's atoms, and its marks are the means around their 10% and 90% points. Its count includes its share of the bonds, so a formally empty shell has one too.", "Energies are from the Fermi level, and states are counted down to −12 eV, or −17 for Ga 4s and Ga 4p. A shell may have gaps between its marks, so its centre is a mean and needn't be a level. Weight in a distant band can pull a mark far out, and the centre too.", "Densities of states are of both spins, and are converged to about 5%, except beside narrow peaks and in dips. Those at the Fermi level are averaged over about 0.1 eV, so beside a steep edge they take in its tail.", "The rest of the states lies in shells that aren't named, such as most elements' outer s, or in no orbital, as between the atoms. Most metals' empty p shells aren't projected on, so their neighbours' counts and shares take in part of that weight.", "The empty d shell of Sr is projected on for the shares, and not for the counts.", "The d shell of Sr is wide enough to take in part of the neighbours' states, so its weight at the Fermi level can be too high.", "The remaining notes are on the crystal's structure and ground state.", "r²SCAN can give a metal moments that are too large, or that the real one lacks, and can choose the wrong order."], "values": {"filled_shells": {"Mn 3d": {"electrons_per_atom": 5.5, "centre_eV": -3.24, "lower_mark_eV": -4.2, "upper_mark_eV": -1.3}, "Ga 4s": {"electrons_per_atom": 1.2, "centre_eV": -6.71, "lower_mark_eV": -9.2, "upper_mark_eV": -2.5}, "Ga 4p": {"electrons_per_atom": 2.6, "centre_eV": -2.77, "lower_mark_eV": -7.1, "upper_mark_eV": -0.7}}, "states_at_the_fermi_level_per_eV_per_atom": 0.24, "mean_states_per_eV_per_atom_in_ranges_from_the_fermi_level": {"−1.5 to 0 eV": 0.47, "−0.3 to 0 eV": 0.3, "0 to 0.3 eV": 0.27, "0 to 1.5 eV": 0.4}, "shares_at_the_fermi_level_percent": {"Ga 4p": 50, "Mn 3d": 20, "Sr 4d": 17, "Ga 4s": 6, "the rest": 7}, "states_at_the_fermi_level_per_eV_per_atom_of_its_element": {"Sr 4d": 0.21, "Mn 3d": 0.25, "Ga 4s": 0.024, "Ga 4p": 0.2}}, "structure": {"cell": {"a": 4.31, "c": 11.124}, "sites": [["Sr", "2a", 0, 0, 0], ["Mn", "2c", 0, 0.5, 0.25], ["Ga", "2d", 0, 0.5, 0.75], ["Ga", "4e", 0, 0, 0.3839]], "relaxed_in": "r²SCAN", "starting_structure": "a calculated one from the Alexandria database"}, "ground_state": {"method": "r²SCAN", "program": "our DFT code", "energy_above_hull_meV_per_atom": 28, "magnetic_order": "antiferromagnetic"}, "notes_on_the_results": {"notes": ["Within 1.5 eV of the Fermi level the density of states, per eV and atom and averaged over about 0.1 eV, is highest (0.68) at the upper end of that range. Within 1.5 eV of the Fermi level it is lowest (0.24) at the Fermi level."]}, "run_times": {"this_property": ["Our DFT code, r²SCAN single point with density of states, 2 runs (10 atoms, 256 k-points, 1,350-point k-mesh for the density of states, spin-polarised): 67 s to 1.7 min each on 16 vCPUs.", "Of these, the runs added for the analysis of the shells (methods run: r²SCAN) used 27 vCPU-minutes.", "Of these, the runs added for the analysis of the Fermi level (methods run: r²SCAN) used 18 vCPU-minutes.", "A calculation may also rest on runs that weren't added for it."]}}